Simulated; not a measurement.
{"formula": "C15H13FO3S", "space_group": "P-1", "property": "band gap", "method": {"name": "HSE06, without phonons or spin–orbit coupling, but for the values that name the coupling", "program": "dft", "known_error": "In our tests on crystals of molecules or rare-gas atoms, HSE06's gap was 2 to 4.6 eV narrower than our G₀W₀'s and 3.8 narrower than one measured band gap, though 0.3 above one edge of absorption."}, "notes": ["Coordinates of k are in the reciprocal axes of the conventional cell."], "structure": {"cell": {"a": 5.453, "b": 8.438, "c": 14.111, "alpha": 81.82, "beta": 89.8, "gamma": 74}, "sites": [["C", "2i", 0.021, 0.2917, 0.3901], ["C", "2i", 0.0381, 0.1196, 0.6737], ["C", "2i", 0.0468, 0.6436, 0.1683], ["C", "2i", 0.0713, 0.1466, 0.349], ["C", "2i", 0.0843, 0.9608, 0.6338], ["C", "2i", 0.0986, 0.4941, 0.1319], ["C", "2i", 0.1808, 0.8429, 0.2589], ["C", "2i", 0.1843, 0.6744, 0.5505], ["C", "2i", 0.2306, 0.678, 0.2247], ["C", "2i", 0.2923, 0.9194, 0.5753], ["C", "2i", 0.3442, 0.7768, 0.5325], ["C", "2i", 0.3356, 0.3778, 0.1528], ["C", "2i", 0.4127, 0.7692, 0.9985], ["C", "2i", 0.4649, 0.5585, 0.2465], ["C", "2i", 0.481, 0.592, 0.7894], ["H", "2i", 0.0416, 0.5337, 0.9124], ["H", "2i", 0.1353, 0.2633, 0.8482], ["H", "2i", 0.1372, 0.3776, 0.3773], ["H", "2i", 0.1324, 0.9437, 0.1977], ["H", "2i", 0.2341, 0.1178, 0.3038], ["H", "2i", 0.2375, 0.7464, 0.9746], ["H", "2i", 0.2991, 0.685, 0.7727], ["H", "2i", 0.354, 0.8543, 0.2928], ["H", "2i", 0.3648, 0.8819, 0.0324], ["H", "2i", 0.4117, 1.0031, 0.5644], ["H", "2i", 0.3925, 0.4146, 0.7098], ["H", "2i", 0.5035, 0.744, 0.486], ["H", "2i", 0.4712, 0.3366, 0.9528], ["O", "2i", 0.1703, 0.214, 0.6532], ["O", "2i", 0.174, 0.1659, 0.07], ["O", "2i", 0.4229, 0.9404, 0.8304], ["S", "2i", 0.411, 0.1909, 0.1027], ["F", "2i", 0.2319, 0.5363, 0.509]], "relaxed_in": "r²SCAN+rVV10", "starting_structure": "a measured one from the Crystallography Open Database"}, "values": {"band_gap_eV": 4.45, "gap_type": "indirect", "valence_top_at": "zone-boundary point k = (0, 0, 0.5)", "conduction_bottom_at": "zone-boundary point k = (0.5, 0.5, 0)", "least_direct_gap_eV": 4.5, "least_direct_gap_at": "zone-boundary point k = (0.5, 0.5, 0)", "band_gap_with_spin_orbit_eV": 4.45}, "ground_state": {"method": "r²SCAN+rVV10", "program": "dft", "energy_above_hull_meV_per_atom": 217, "band_gap_eV": 3.44, "magnetic_order": "none"}, "notes_on_the_results": {"notes": ["Spin–orbit coupling doesn't change the gap in r²SCAN on this structure, and so is taken not to change HSE06's.", "The remaining notes are on the crystal's structure and ground state.", "Its volume ends 5% smaller than in the measured structure from which it began. The calculation leaves out thermal and zero-point expansion."]}, "run_times": {"this_property": ["HSE06 single point with band energies (66 atoms, 16 k-points, bands at 5 k-points): 30 s on 32 vCPUs (Intel Xeon).", "r²SCAN single point, 2 runs (66 atoms): 10 s (20 k-points) and 29 s (80 k-points) on 16 vCPUs (Intel Xeon).", "r²SCAN single point with band energies, 2 runs (66 atoms, 20 k-points): 18 s (bands at 30 k-points) and 26 s (bands at 54 k-points) on 16 vCPUs (Intel Xeon).", "r²SCAN+SOC single point with band energies (66 atoms, 20 k-points, with a search for the band edges over many further k-points): 41 s on 16 vCPUs (Intel Xeon).", "Together these used 49 vCPU-minutes.", "Of these, the runs added for a study of the band edges with spin–orbit coupling (methods run: r²SCAN, r²SCAN+SOC) used 33 vCPU-minutes.", "A calculation may also rest on runs that weren't added for it."]}}